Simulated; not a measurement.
{"formula": "HfGa2Ge", "space_group": "I4/mmm", "property": "relaxed structure and formation energy", "method": {"name": "r²SCAN", "program": "dft", "known_error": "On alloys and other crystals with few anions or none in our tests, it missed measured formation enthalpies by 0.05 eV per atom and volumes by 1.5% on average. Its competing phases and elements may have used any of our builds. Put on one zero, their energies agreed within 0.13 meV per atom in nine of ten, but about one magnetic run in fifty ended in another state."}, "notes": ["A learned potential took the relaxation's first steps, and DFT finished it. No distortion of lower symmetry was looked for, except any that an order of spins or orbitals brings, so the crystal may be unstable against one.", "The values with spin–orbit coupling rest on a further run, with no atom moved. All the others leave it out.", "The hull is built from a list of measured and predicted phases of these elements, in the same method. Most of those were relaxed by a learned potential and then loosely by DFT, which in a few left the potential's cell as it was.", "In our tests the cohesive energies of 22 transition metals missed by 0.4 eV per atom on average, and a compound carries its elements' errors in proportion.", "The states at the Fermi level are averaged over about 0.1 eV.", "The formation energy is relative to hcp Hf, α-Ga and diamond Ge.", "Our list of phases has no other structure of this formula, so none was compared."], "structure": {"cell": {"a": 3.839, "c": 9.264}, "sites": [["Hf", "2a", 0, 0, 0], ["Ga", "4d", 0, 0.5, 0.25], ["Ge", "2b", 0, 0, 0.5]], "relaxed_in": "r²SCAN", "before_relaxation": {"source": "a calculated one from the Alexandria database", "space_group": "I4/mmm", "cell": {"a": 3.879, "c": 9.318}, "sites": [["Hf", "2a", 0, 0, 0], ["Ga", "4d", 0, 0.5, 0.25], ["Ge", "2b", 0, 0, 0.5]]}}, "values": {"formation_energy_eV_per_atom": -0.302, "energy_above_hull_meV_per_atom": 98, "cohesive_energy_eV_per_atom": 4.28, "band_gap_eV": 0.0, "states_at_fermi_level_per_eV_per_atom": 0.57, "unenhanced_sommerfeld_coefficient_mJ_per_K2_per_mol_of_atoms": 1.34, "density_g_per_cm3": 9.5, "volume_Å3_per_atom": 17.07, "magnetic_order": "none", "formation_energy_with_spin_orbit_eV_per_atom": -0.301, "band_gap_with_spin_orbit_eV": 0.0, "states_at_fermi_level_with_spin_orbit_per_eV_per_atom": 0.58, "dimensions_of_bonding": 3, "is_polar": false, "nearest_neighbours_Å": {"Ga–Ga": 2.71, "Hf–Ge": 2.71}, "neighbours": {"Hf": "4 Ge at 2.71 Å and 8 Ga at 3.01 Å [cuboctahedron]", "Ga": "4 Ga at 2.71 Å, 4 Hf at 3.01 Å and 4 Ge at 3.01 Å [cuboctahedron]", "Ge": "4 Hf at 2.71 Å and 8 Ga at 3.01 Å [cuboctahedron]"}, "shortest_distances_of_other_pairs_Å": {"Hf–Hf": 3.84, "Ge–Ge": 3.84}, "lowest_mixture_of_other_formulas": [{"formula": "HfGa3", "space_group": "I4/mmm", "share_of_atoms": 0.6, "formation_energy_eV_per_atom": -0.412, "structure_is_from": "the Materials Project"}, {"formula": "Hf2GaGe3", "space_group": "Amm2", "share_of_atoms": 0.3, "formation_energy_eV_per_atom": -0.509, "structure_is_by_analogy": true}, {"formula": "Ge", "share_of_atoms": 0.1}], "energy_above_that_mixture_meV_per_atom": 98}, "notes_on_the_results": {"notes": ["No lower state came from starting with parallel or opposed spins."]}, "run_times": {"relaxation_and_ground_state": ["The learned potential PET-MAD, first guess at the structure, which DFT may not use (4 atoms): 13 s on 4 vCPUs (AMD EPYC).", "r²SCAN single point, 7 runs: from 4 s (4 atoms, 512 k-points, light settings) to 12 s (8 atoms, 256 k-points, spin-polarised, light settings) on 4 vCPUs (AMD EPYC), summing to 50 s.", "r²SCAN relaxation (4 atoms, 576 k-points, 5 steps): 10 s on 4 vCPUs (AMD EPYC).", "r²SCAN relaxation (4 atoms, 3,200 k-points, 6 steps): 17 s on 16 vCPUs (AMD EPYC).", "r²SCAN single point with band energies (4 atoms, 600 k-points, bands at 284 k-points): 14 s on 4 vCPUs (AMD EPYC).", "r²SCAN single point with density of states (4 atoms, 2,025 k-points): 15 s on 4 vCPUs (AMD EPYC).", "r²SCAN+SOC single point with density of states (4 atoms, 2,025 k-points): 12 s on 16 vCPUs (AMD EPYC).", "Together these used 15 vCPU-minutes."]}}